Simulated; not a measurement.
{"formula": "La3ZnAl3Ge2", "space_group": "P-62m", "property": "plasma frequency and Fermi velocity", "method": {"name": "r²SCAN", "program": "The DFT code and BoltzTraP2 26.3.1", "known_error": "In our tests on 28 metals, its plasma frequencies missed the measured ones by 13% in the median and were mostly too high, most of all in the magnets Fe and FeSn, at 1.7 and 2.6 times the measured."}, "notes": ["BoltzTraP2 interpolated the bands from 96 irreducible k-points. The sums over the Fermi surface are at 300 K, without spin–orbit coupling. The plasma frequency is Drude's, unscreened. All electrons are taken to have one mean free path λ, which isn't calculated. Correlations that make electrons heavier are left out."], "structure": {"cell": {"a": 7.392, "c": 4.375}, "sites": [["La", "3f", 0.4027, 0, 0], ["Zn", "1a", 0, 0, 0], ["Al", "3g", 0.7724, 0, 0.5], ["Ge", "2d", "1/3", "2/3", 0.5]], "relaxed_in": "r²SCAN", "starting_structure": "a calculated one from the Alexandria database"}, "values": {"plasma_frequency_eV": 2.17, "rms_fermi_velocity_1e5_m_per_s": 3.62, "resistivity_times_mean_free_path_1e-16_ohm_m2": 42.0, "lowest_plasma_frequency_eV": 2.01, "highest_plasma_frequency_eV": 2.25, "resistivity_times_mean_free_path_along_best_axis_1e-16_ohm_m2": 37.9, "resistivity_times_mean_free_path_along_worst_axis_1e-16_ohm_m2": 53.8}, "ground_state": {"method": "r²SCAN", "program": "dft", "energy_above_hull_meV_per_atom": 71, "magnetic_order": "none"}, "notes_on_the_results": {"notes": ["The plasma frequency is 2.25 eV in the ab plane and 2.01 along c, with a root mean square of 2.17. On their own k-mesh, these sums have 0.32 states per eV and atom at the Fermi level.", "The resistivity times λ is 37.9 × 10⁻¹⁶ Ω m² in the ab plane and 53.8 along c, with a harmonic mean of 42.0."]}, "run_times": {"this_property": ["r²SCAN single point with band energies, 2 runs (9 atoms, 243 k-points): 34 s (bands at 48 k-points) and 54 s (bands at 96 k-points) on 4 vCPUs (Intel Xeon).", "r²SCAN single point with band energies (9 atoms, 243 k-points, bands at 320 k-points): 26 s on 16 vCPUs (Intel Xeon).", "BoltzTraP2, band interpolation and Boltzmann transport, 2 runs (9 atoms, 4 bands): 3 s (48 irreducible k-points) and 4 s (96 irreducible k-points) on 4 vCPUs (Intel Xeon).", "Together these used 13 vCPU-minutes."]}}